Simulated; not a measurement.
{"formula": "SrMg2PtSn", "space_group": "I4mm", "property": "plasma frequency and Fermi velocity", "method": {"name": "r²SCAN", "program": "The DFT code and BoltzTraP2 26.3.1", "known_error": "In our tests on 28 metals, its plasma frequencies missed the measured ones by 13% in the median and were mostly too high, most of all in the magnets Fe and FeSn, at 1.7 and 2.6 times the measured."}, "notes": ["BoltzTraP2 interpolated the bands from 387 irreducible k-points. The sums over the Fermi surface are at 300 K, without spin–orbit coupling. The plasma frequency is Drude's, unscreened. All electrons are taken to have one mean free path λ, which isn't calculated. Correlations that make electrons heavier are left out."], "structure": {"cell": {"a": 4.582, "c": 11.786}, "sites": [["Sr", "2a", 0, 0, 0], ["Mg", "4b", 0, 0.5, 0.2417], ["Pt", "2a", 0, 0, 0.6219], ["Sn", "2a", 0, 0, 0.3977]], "relaxed_in": "r²SCAN", "starting_structure": "a calculated one from the Open Quantum Materials Database"}, "values": {"plasma_frequency_eV": 4.68, "rms_fermi_velocity_1e5_m_per_s": 6.41, "resistivity_times_mean_free_path_1e-16_ohm_m2": 15.8, "lowest_plasma_frequency_eV": 3.88, "highest_plasma_frequency_eV": 5.97, "resistivity_times_mean_free_path_along_best_axis_1e-16_ohm_m2": 10.9, "resistivity_times_mean_free_path_along_worst_axis_1e-16_ohm_m2": 20.4}, "ground_state": {"method": "r²SCAN", "program": "dft", "energy_above_hull_meV_per_atom": 106, "magnetic_order": "none"}, "notes_on_the_results": {"notes": ["The plasma frequency is 3.88 eV in the ab plane and 5.97 along c, with a root mean square of 4.68. On their own k-mesh, these sums have 0.51 states per eV and atom at the Fermi level.", "The resistivity times λ is 20.4 × 10⁻¹⁶ Ω m² in the ab plane and 10.9 along c, with a harmonic mean of 15.8."]}, "run_times": {"this_property": ["r²SCAN single point with band energies, 4 runs (5 atoms, 400 k-points): from 18 s (bands at 153 k-points) to 47 s (bands at 320 k-points) on 4 vCPUs (AMD EPYC), summing to 1.8 min.", "r²SCAN single point with band energies (5 atoms, 400 k-points, bands at 387 k-points): 9 s on 16 vCPUs (AMD EPYC).", "BoltzTraP2, band interpolation and Boltzmann transport, 3 runs (5 atoms): from 8 s (4 bands, 65 irreducible k-points) to 9 s (5 bands, 387 irreducible k-points) on 4 vCPUs (AMD EPYC), summing to 26 s.", "Together these used 11 vCPU-minutes."]}}